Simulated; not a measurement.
{"material": "Ru(0001) on TaB(111) (CrB structure)", "family": "metal films on borides", "design": {"metal": "Ru(0001)", "substrate": "TaB(111)"}, "interface": "Ru(0001) on TaB(111) (CrB structure)", "metal_structure": "hcp", "model": "A clean film on a clean face, at 0 K. It is strained to a common cell with at least six of its atoms to a layer, and never to a smaller one or a multiple of that, even where the two lattices match, so it usually meets the face at many different sites. The work of adhesion is the work to part them, or twice the metal's surface energy if that is less. The contact angle follows from it by the Young–Dupré equation.", "method": "r²SCAN+rVV10 with PAW at 450 eV, in the DFT code. The learned potential PET-MAD searched for the face's reconstruction and the film's placing, and DFT relaxed the lowest that it found, with the ceramic's lower half held and the film's outer layers rigid. There is no dipole correction. Each material's crystal and surface energy, and an insulator's band edges, were calculated once beforehand, and aren't among this design's timed runs.", "check_against_measurements": {"summary": "The work of adhesion was compared with published wetting, mostly read at second hand (Samsonov 1973, Passerone 2006 and 2007, and others). Nearly all is of liquid drops, whose works were divided by 0.78, the median ratio of the liquids' measured tensions to the calculated surface energies. On 18 pairs, changes were 1.21 J/m² off, against 1.36 for predicting none. All 18 were calculated to wet fully, though 13 were measured at over 90°, perhaps on oxidised faces. Each value is then twice the metal's surface energy, whatever the substrate. With one disputed pair, Cu on TiB₂, the method is no better than predicting no change. The height is unchecked. Those pairs are all on TiB₂, ZrB₂ and HfB₂, so the other borides are unchecked, as are films of Sb, Bi and compounds.", "properties": {"work of adhesion": {"bar": "missed, with an error in a change of 1.21 J/m² where at most 0.45 was allowed, and 55% of signs right where 80% were needed", "least_change_taken_as_resolved": "1.3 J/m²"}}}, "work_of_adhesion_J_per_m2": 5.37, "work_to_part_J_per_m2": 5.37, "work_to_part_before_sides_relax_J_per_m2": 6.28, "work_to_part_by_PET_MAD_J_per_m2": 4.55, "given_back_as_sides_relax_J_per_m2": {"film": 0.68, "ceramic": 0.24}, "contact_angle_degrees": 49, "metal_surface_energy_J_per_m2": 3.24, "ceramic_surface_energy_mean_of_both_faces_J_per_m2": 3.65, "first_layer_above_highest_ceramic_atom_angstrom": 1.79, "first_layer_to_nearest_ceramic_atom": {"Ru–B": {"least_angstrom": 2.13, "mean_angstrom": 2.47, "film_atoms": 10, "film_atoms_near_the_least": 7, "near_means_within_angstrom": 0.35}, "Ru–Ta": {"least_angstrom": 2.46, "mean_angstrom": 2.7, "film_atoms": 10, "film_atoms_near_the_least": 8, "near_means_within_angstrom": 0.35}}, "in_the_top_angstrom_of_a_cell_of_the_bare_face": "2 B and 2 Ta", "area_angstrom2": 61.0, "film_principal_strains": [0.0244, -0.0532], "angle_as_laid_between_film_shortest_in_plane_bond_and_face_shortest_repeat_degrees": 0.0, "k_mesh": [4, 3, 1], "crystals": ["TaB is indexed in Cmcm, with a = 3.272 Å, b = 8.666 Å, c = 3.150 Å, as DFT relaxed it. It started from the Crystallography Open Database's entry 2310099, which PET-MAD relaxed first."], "structure_relaxed_by_PET_MAD": {"cell_angstrom": [[-5.788, -4.393, 0.0], [2.32, -8.785, 0.0], [0.0, 0.0, 26.724]], "elements": ["B", "B", "B", "Ta", "Ta", "Ta", "Ta", "Ta", "Ta", "B", "B", "B", "B", "B", "B", "Ta", "Ta", "Ta", "Ta", "Ta", "Ta", "B", "B", "B", "B", "B", "B", "Ta", "Ta", "Ta", "Ta", "Ta", "Ta", "B", "B", "B", "B", "B", "B", "Ta", "Ta", "Ta", "Ta", "Ta", "Ta", "B", "B", "B", "Ru", "Ru", "Ru", "Ru", "Ru", "Ru", "Ru", "Ru", "Ru", "Ru", "Ru", "Ru", "Ru", "Ru", "Ru", "Ru", "Ru", "Ru", "Ru", "Ru", "Ru", "Ru", "Ru", "Ru", "Ru", "Ru", "Ru", "Ru", "Ru", "Ru", "Ru", "Ru", "Ru", "Ru", "Ru", "Ru", "Ru", "Ru", "Ru", "Ru"], "positions_angstrom": [[0.063, -0.462, 5.5], [-2.249, -9.247, 5.5], [-1.093, -4.854, 5.5], [-2.296, -6.908, 5.654], [-1.14, -2.515, 5.654], [-3.452, -11.3, 5.654], [-4.594, -8.632, 6.122], [-3.438, -4.24, 6.122], [0.038, -8.632, 6.122], [-4.687, -6.254, 6.036], [-1.211, -10.647, 6.036], [-0.056, -6.254, 6.036], [0.086, -2.756, 7.627], [-2.226, -11.541, 7.627], [-1.07, -7.149, 7.627], [-0.019, -0.377, 7.821], [-2.33, -9.162, 7.821], [-1.175, -4.769, 7.821], [-3.451, -6.524, 8.265], [-2.296, -2.131, 8.265], [1.18, -6.524, 8.265], [1.066, -4.145, 8.452], [-3.566, -4.145, 8.452], [-0.09, -8.538, 8.452], [-4.539, -5.022, 9.837], [-1.062, -9.415, 9.827], [0.093, -5.027, 9.854], [-0.022, -2.657, 10.015], [-2.322, -11.435, 10.025], [-1.17, -7.047, 10.017], [-3.464, -8.792, 10.483], [-2.303, -4.396, 10.498], [1.189, -8.792, 10.455], [-3.579, -6.403, 10.645], [-2.412, -2.014, 10.628], [1.066, -6.401, 10.679], [-4.542, -7.277, 12.017], [-3.358, -2.873, 12.053], [0.126, -7.306, 12.013], [-4.637, -4.92, 12.251], [-1.154, -9.31, 12.216], [-0.068, -4.934, 12.304], [-2.285, -6.731, 12.583], [-1.137, -2.263, 12.594], [-3.418, -11.037, 12.66], [-3.607, -8.652, 12.863], [-2.375, -4.246, 12.895], [1.162, -8.72, 12.758], [-7.573, -10.462, 14.97], [-4.901, -9.57, 14.785], [-2.452, -8.722, 14.718], [-5.689, -12.016, 14.242], [-3.196, -11.426, 15.104], [-6.439, -14.895, 14.721], [-3.903, -13.91, 14.778], [-1.309, -13.084, 14.712], [-4.573, -16.747, 14.823], [-4.433, -6.96, 14.266], [-2.807, -7.265, 16.937], [-5.966, -10.76, 16.914], [-3.463, -9.819, 16.998], [-6.695, -13.371, 16.851], [-4.234, -12.593, 17.01], [-1.58, -11.625, 16.982], [-4.874, -15.152, 16.885], [-2.306, -14.29, 16.843], [-5.582, -17.777, 17.003], [-5.314, -8.09, 16.899], [-7.51, -10.48, 19.096], [-4.963, -9.601, 19.096], [-2.416, -8.723, 19.096], [-5.657, -12.237, 19.096], [-3.11, -11.358, 19.096], [-6.35, -14.872, 19.096], [-3.803, -13.994, 19.096], [-1.256, -13.115, 19.096], [-4.497, -16.629, 19.096], [-4.27, -6.966, 19.096], [-2.803, -7.259, 21.224], [-6.043, -10.773, 21.224], [-3.496, -9.894, 21.224], [-6.737, -13.408, 21.224], [-4.19, -12.53, 21.224], [-1.643, -11.651, 21.224], [-4.883, -15.165, 21.224], [-2.336, -14.287, 21.224], [-5.577, -17.801, 21.224], [-5.35, -8.137, 21.224]]}, "structure_relaxed_by_DFT": {"cell_angstrom": [[-5.788, -4.393, 0.0], [2.32, -8.785, 0.0], [0.0, 0.0, 26.724]], "elements": ["B", "B", "B", "Ta", "Ta", "Ta", "Ta", "Ta", "Ta", "B", "B", "B", "B", "B", "B", "Ta", "Ta", "Ta", "Ta", "Ta", "Ta", "B", "B", "B", "B", "B", "B", "Ta", "Ta", "Ta", "Ta", "Ta", "Ta", "B", "B", "B", "B", "B", "B", "Ta", "Ta", "Ta", "Ta", "Ta", "Ta", "B", "B", "B", "Ru", "Ru", "Ru", "Ru", "Ru", "Ru", "Ru", "Ru", "Ru", "Ru", "Ru", "Ru", "Ru", "Ru", "Ru", "Ru", "Ru", "Ru", "Ru", "Ru", "Ru", "Ru", "Ru", "Ru", "Ru", "Ru", "Ru", "Ru", "Ru", "Ru", "Ru", "Ru", "Ru", "Ru", "Ru", "Ru", "Ru", "Ru", "Ru", "Ru"], "positions_angstrom": [[0.063, -0.462, 5.5], [-2.249, -9.247, 5.5], [-1.093, -4.854, 5.5], [-2.296, -6.908, 5.654], [-1.14, -2.515, 5.654], [-3.452, -11.3, 5.654], [-4.594, -8.632, 6.122], [-3.438, -4.24, 6.122], [0.038, -8.632, 6.122], [-4.687, -6.254, 6.036], [-1.211, -10.647, 6.036], [-0.056, -6.254, 6.036], [0.086, -2.756, 7.627], [-2.226, -11.541, 7.627], [-1.07, -7.149, 7.627], [-0.019, -0.377, 7.821], [-2.33, -9.162, 7.821], [-1.175, -4.769, 7.821], [-3.451, -6.524, 8.265], [-2.296, -2.131, 8.265], [1.18, -6.524, 8.265], [1.066, -4.145, 8.452], [-3.566, -4.145, 8.452], [-0.09, -8.538, 8.452], [-4.548, -5.02, 9.834], [-1.071, -9.418, 9.829], [0.079, -5.026, 9.852], [-0.036, -2.654, 10.013], [-2.336, -11.433, 10.014], [-1.193, -7.042, 10.008], [-3.473, -8.783, 10.485], [-2.314, -4.393, 10.492], [1.181, -8.783, 10.454], [-3.591, -6.401, 10.635], [-2.425, -2.008, 10.624], [1.039, -6.4, 10.659], [-4.562, -7.283, 12.036], [-3.373, -2.88, 12.069], [0.111, -7.304, 12.013], [-4.641, -4.922, 12.244], [-1.156, -9.304, 12.226], [-0.076, -4.94, 12.298], [-2.298, -6.722, 12.564], [-1.129, -2.261, 12.576], [-3.436, -11.044, 12.608], [-3.633, -8.648, 12.877], [-2.359, -4.285, 12.896], [1.154, -8.708, 12.763], [-7.51, -10.366, 14.878], [-4.891, -9.522, 14.756], [-2.433, -8.689, 14.7], [-5.68, -12.04, 14.278], [-3.162, -11.359, 15.029], [-6.418, -14.857, 14.696], [-3.867, -13.886, 14.742], [-1.3, -13.027, 14.702], [-4.563, -16.684, 14.808], [-4.395, -6.93, 14.31], [-2.791, -7.192, 16.891], [-5.988, -10.709, 16.898], [-3.466, -9.795, 16.958], [-6.699, -13.332, 16.846], [-4.213, -12.508, 16.955], [-1.592, -11.578, 16.95], [-4.864, -15.094, 16.891], [-2.31, -14.243, 16.843], [-5.575, -17.742, 16.964], [-5.307, -8.049, 16.878], [-7.512, -10.433, 19.032], [-4.965, -9.555, 19.032], [-2.418, -8.676, 19.032], [-5.658, -12.19, 19.032], [-3.111, -11.312, 19.032], [-6.352, -14.826, 19.032], [-3.805, -13.947, 19.032], [-1.258, -13.069, 19.032], [-4.498, -16.583, 19.032], [-4.271, -6.919, 19.032], [-2.804, -7.212, 21.16], [-6.045, -10.726, 21.16], [-3.498, -9.847, 21.16], [-6.738, -13.362, 21.16], [-4.191, -12.483, 21.16], [-1.644, -11.604, 21.16], [-4.885, -15.119, 21.16], [-2.338, -14.24, 21.16], [-5.578, -17.754, 21.16], [-5.351, -8.09, 21.16]]}, "run_times": ["search of a film's placings with PET-MAD (88 atoms): 59 s on 16 vCPUs (AMD EPYC).", "r²SCAN+rVV10 relaxation of a slab, 5 runs (40 to 88 atoms): 42 to 389 s each on 16 vCPUs (AMD EPYC, Intel Xeon)."]}